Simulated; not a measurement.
{"formula": "SrRuO3", "space_group": "I4/mcm", "property": "magnetic moments under pressure", "method": {"name": "r²SCAN, from cells of slightly less and more volume with the shape and atoms relaxed, at 0 K", "program": "dft", "known_error": "In our tests of r²SCAN on three strongly magnetic metals, the net moment's fall with pressure was within 12% of the measured one in two of them, but three times too small in YFe₂, and in 29 crystals whose d ln m/d ln V was 1 or more, another meta-GGA found no magnetic order in half, and typically differed by a factor of two in the rest."}, "notes": ["The remaining notes are on the crystal's structure and ground state.", "A real form can lie above another if it is made at high pressure or temperature. DFT can also misrank two forms, as r²SCAN puts rutile above anatase, and hcp Co above bcc.", "Without a U, r²SCAN can turn an insulating oxide or halide with moments into a metal.", "r²SCAN can give a metal moments that are too large, or that the real one lacks, and can choose the wrong order."], "caution": "Some of these results are doubtful; see the notes after them.", "values": {"log_moment_slope_with_log_volume": 0.14, "hydrostatic_bulk_modulus_GPa": 189}, "measured": ["Measured on SrRuO3 (Pnma): bulk modulus 171.7 GPa (polycrystal, 97% dense, ultrasonic pulse-echo).", "Measured on SrRuO3 (orthorhombic perovskite, Pnma): bulk modulus 192 GPa (powder, 300 K, high-pressure XRD equation of state).", "Measured on SrRuO3 (Pnma): bulk modulus 171.5 GPa (polycrystal, speeds of sound)."], "structure": {"cell": {"a": 5.515, "c": 7.977}, "sites": [["Sr", "4b", 0, 0.5, 0.25], ["Ru", "4c", 0, 0, 0], ["O", "4a", 0, 0, 0.25], ["O", "8h", 0.2054, 0.7054, 0]], "relaxed_in": "r²SCAN", "starting_structure": "a calculated one from the Materials Project"}, "ground_state": {"method": "r²SCAN", "program": "dft", "energy_above_hull_meV_per_atom": 6, "magnetic_order": "ferromagnetic"}, "notes_on_the_results": {"notes": ["With 2% less and more volume (steps of 0.02 in ln V), and the shape and atoms relaxed, in the same magnetic order, the pressure changes by +3.95 and −3.60 GPa, which is a bulk modulus of 189 GPa. Each 1% of volume changes a by 0.36% and c by 0.28%.", "The integral of the spin density's size, which is 0.41 μB per atom, changes by −0.25% when squeezed and by +0.31% when stretched, so d ln m/d ln V is 0.14. The net moment changes by −0.003 and +0.004 μB per formula unit.", "Its elastic constants didn't settle whether the structure is mechanically stable, and these results are for it with its symmetry kept.", "The remaining notes are on the crystal's structure and ground state.", "The crystal lies 6 meV per atom above another structure of this formula, one from the Materials Project in space group Pnma.", "The Ru ions lie on a symmetry axis and, by a rough count from the net moment, may have their d level partly filled, and no run started from a Jahn–Teller distortion that alternates from ion to ion. So r²SCAN could have missed a gap that needs such a distortion, or an order of the orbitals or charges.", "The ground state leaves out spin–orbit coupling, which is strong on Ru, and can change or remove the moments, and with them the order and any gap."]}, "run_times": {"this_property": ["r²SCAN relaxation in a fixed cell, 7 runs (10 atoms, 9×9×9 k-mesh, spin-polarised): from 10 s (1 step) to 31 s (3 steps) on 16 vCPUs (AMD EPYC), summing to 2.1 min."]}}